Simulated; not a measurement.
{"formula": "Ca3YHf2As6", "space_group": "C2/m", "property": "Bader charges", "method": {"name": "r²SCAN, with Bader's analysis of the density", "program": "our DFT code", "known_error": "In our tests on over 100 crystals, our DFT code's and VASP's mean charges of an element differed by 0.01 e in the median, and by about 0.3 e at most, in perchlorates, where our DFT code's match a calculation with all the electrons."}, "notes": ["A Bader charge is not an oxidation state: in a salt it's usually smaller, and in an alloy it also counts how the atoms share the space.", "Our own script averages the atoms' charges, and gives any maximum of the density on a bond between two like atoms of a non-metal or metalloid to those atoms.", "Electrons between the atoms, as in an electride, count as an atom's unless the density has a maximum there.", "The values leave out spin–orbit coupling."], "values": {"mean_charges_e": {"Ca": 1.42, "Y": 1.81, "Hf": 1.89, "As": -1.64}, "mean_basin_volumes_Å3": {"Ca": 13.8, "Y": 15.2, "Hf": 14.5, "As": 33.1}}, "structure": {"cell": {"a": 6.944, "b": 12.03, "c": 7.195, "beta": 108.83}, "sites": [["Ca", "2a", 0, 0, 0], ["Ca", "4g", 0, 0.3372, 0], ["Y", "2d", 0, 0.5, 0.5], ["Hf", "4h", 0, 0.1675, 0.5], ["As", "4i", 0.2281, 0, 0.7263], ["As", "8j", 0.2501, 0.1736, 0.2723]], "relaxed_in": "r²SCAN", "starting_structure": "a calculated one from the Alexandria database"}, "ground_state": {"method": "r²SCAN", "program": "our DFT code", "energy_above_hull_meV_per_atom": 27, "magnetic_order": "none"}, "run_times": {"this_property": ["Our DFT code, r²SCAN single point with Bader charges (12 atoms, 288 k-points): 22 s on 16 vCPUs (AMD EPYC)."]}}